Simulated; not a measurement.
{"material": "Zn0.67Mg0.33O with uncompensated vacancies on 2.08% of the O sites, stress-free", "series": ["Zn0.67Mg0.33O with n uncompensated anion vacancies, in a cell of 48 formula units, stress-free: the number n changes"], "method": "Plane-wave PAW DFT in our DFT code, with static nuclei, in a neutral periodic cell of 48 formula units, Zn32Mg16O47. Structures were searched with the learned potential PET-MAD, which also proposed the steps, and relaxed on r²SCAN+rVV10's forces at the k-point (¼, ¼, ¼). Values in r²SCAN, PBEsol and LDA are each relaxed again in that functional, on its own lattice, and HSE06's are single points on the r²SCAN+rVV10 structures. Energies, gaps and charges are taken on four k-points that include Γ, after a search for lower electronic states, which also tries spin in the main method, and in the others if the gap is narrow. A gap is between the last filled and the first empty level there, a defect's included. The smooth cutoff is centred at 570 eV, or 510 eV in HSE06. The cell's size and c/a are free, and it keeps its hexagonal shape. The cations are in one fixed quasi-random arrangement. Coordinations are Hoppe's effective ones, with their weighted bond lengths. The dopants' and vacancies' sites aren't searched again in the reversed state, so it can differ in energy. Uniform reversal is a climbing elastic band on which the columns of atoms along c are held in step. The atoms are otherwise free. A barrier is its top over the starting state. That top wasn't tested for a second unstable direction, so a lower way may lie beside it. The polarisation is half the charge that a reversal moves along c, by Berry phases. Those phases, and the images' and the reversed state's energies, are at (¼, ¼, ¼). The steepest slope is the field along c at which the band's own path would run downhill throughout. Nothing is relaxed in a field, so it only estimates the intrinsic coercive field. Real films switch by nuclei and moving walls, at lower fields. The free path holds no atoms, and its barrier depends on the cell's size. It was searched with PET-MAD, on which its way between the saddles rests. The other methods have only the saddle that is highest in the main one.", "known_errors": ["The checks against measurements give mean differences, for r²SCAN+rVV10 unless another method is named. Our marks were set beforehand. A value's is in brackets, and changes between compositions or stresses have to be within 50% of their size, with 80% going the right way.", "The polarisation, against the remanent one of AlScN, AlBN, AlYN, AlGdN, GaScN and ZnMgO films: 7% off on 15 values (mark 10%); the changes are 37% off; 6 of 6 go the right way. This met our marks.", "The steepest slope of a uniform reversal's energy against its polarisation, in stress-free cells, against alloy films' coercive fields: 4.0 times as large on 9 values (mark 50%). This missed our marks. In clamped AlScN it's 6 times. Films switch by nuclei and moving walls.", "That slope's relative changes, against those of coercive fields: the changes are 39% off; 12 of 14 go the right way. This met our marks.", "Barriers have no measured values. Other dopants weren't checked, nor the effects of vacancies.", "VASP's r²SCAN+rVV10 differs by 1% on 6 barriers (of 228 meV per formula unit on average).", "In undoped crystals, on 24 barriers (of 409 meV per formula unit on average), the differences from the RPA are 3% for r²SCAN+rVV10, 4% for r²SCAN, 8% for PBEsol, 4% for LDA and 2% for HSE06.", "The free path is searched twice, the second time harder, and the lower sound one is kept. ", "Our DFT code warns that the Berry phases' mesh is coarse, but 2×2×4 k-points changed 7 polarisations by 0.2% at most.", "Another quasi-random arrangement of the dopants changed 12 uniform barriers by 4% on average, and 19 meV per formula unit at most."], "starting_state": {"r²SCAN+rVV10": {"a_A": 3.229, "c_A": 5.141, "c_over_a": 1.592, "mean_u": 0.383, "least_and_most_buckling_of_a_column_A": [0.59, 0.75], "volume_per_cation_site_A3": 23.21, "by_element": {"Zn": {"coordination": 3.9, "bond_A": 1.972, "bader_charge_e": 1.24}, "Mg": {"coordination": 4.0, "bond_A": 1.959, "bader_charge_e": 1.73}, "O": {"coordination": 4.0, "bond_A": 1.967, "bader_charge_e": -1.43}}}, "gap_eV": {"r²SCAN+rVV10": 2.09, "HSE06": 2.93}}, "uniform_reversal": {"by the layered hexagonal structure": {"motion": "Each buckled layer flattens, and buckles the other way.", "barrier_meV_per_formula_unit": {"r²SCAN+rVV10": 53.2, "r²SCAN": 61.7, "PBEsol": 60.3, "LDA": 58.0, "HSE06": 71.1}, "polarisation_uC_per_cm2": {"r²SCAN+rVV10": 83.1, "r²SCAN": 82.8, "PBEsol": 83.1, "LDA": 85.4}, "steepest_slope_as_a_field_there_and_back_MV_per_cm": {"r²SCAN+rVV10": [12.1, 12.1], "r²SCAN": [13.2, 13.2], "PBEsol": [13.1, 12.9], "LDA": [12.7, 13.0]}, "reversed_state's_energy_meV_per_formula_unit": {"r²SCAN+rVV10": 0.3, "r²SCAN": 0.3, "PBEsol": 0.2, "LDA": 0.2}, "r²SCAN+rVV10": {"anions'_mean_travel_against_the_cations_A": 1.203, "effective_charge_of_an_anion_over_that_travel_e": -2.04, "images": {"charge_switched_uC_per_cm2": [0.0, 6.4, 14.2, 24.2, 37.5, 53.0, 82.8, 112.9, 128.5, 141.9, 151.9, 159.8, 166.2], "energy_meV_per_formula_unit": [0.0, 5.6, 19.0, 35.1, 48.4, 53.0, 46.7, 53.4, 48.8, 35.5, 19.5, 6.0, 0.3], "largest_force_left_eV_per_A": 0.07}}, "top": {"r²SCAN+rVV10": {"a_A": 3.389, "c_A": 4.494, "c_over_a": 1.326, "mean_u": 0.5373, "least_and_most_buckling_of_a_column_A": [-0.21, -0.16], "volume_per_cation_site_A3": 22.35, "by_element": {"Zn": {"coordination": 4.0, "bond_A": 2.003, "bader_charge_e": 1.25}, "Mg": {"coordination": 4.5, "bond_A": 2.008, "bader_charge_e": 1.74}, "O": {"coordination": 4.3, "bond_A": 2.004, "bader_charge_e": -1.45}}}, "gap_eV": {"r²SCAN+rVV10": 1.74, "HSE06": 2.5}}}}, "lowest_free_path_found": {"search": "PET-MAD relaxed 10 paths, towards 1 reversed state. The one that was kept, by its r²SCAN+rVV10 top, began as the route by the layered hexagonal structure, taken as a moving front. It has 2 high summits in PET-MAD, of which r²SCAN+rVV10 refined 1.", "barrier_meV_per_formula_unit": {"r²SCAN+rVV10": 51.9, "r²SCAN": 60.3, "PBEsol": 58.8, "LDA": 56.0, "HSE06": 70.3}, "note": "Its columns are in step at its top, as at a saddle of uniform reversal, though a single atom can lead the motion there.", "r²SCAN+rVV10": {"barrier_eV_per_cell": 2.49, "columns_at_the_top": {"under a fifth of the way": 0, "on their way": 23, "over four fifths of the way": 1}}, "top": {"r²SCAN+rVV10": {"a_A": 3.391, "c_A": 4.489, "c_over_a": 1.324, "mean_u": 0.5378, "least_and_most_buckling_of_a_column_A": [-0.44, -0.13], "volume_per_cation_site_A3": 22.35, "by_element": {"Zn": {"coordination": 4.0, "bond_A": 2.001, "bader_charge_e": 1.25}, "Mg": {"coordination": 4.5, "bond_A": 2.012, "bader_charge_e": 1.74}, "O": {"coordination": 4.3, "bond_A": 2.005, "bader_charge_e": -1.45}}}, "gap_eV": {"r²SCAN+rVV10": 1.71, "HSE06": 2.48}}}, "changes": {"from": "ZnO with Mg on 33.3% of the cation sites, stress-free", "the barrier to uniform reversal by the layered hexagonal structure, in meV per formula unit": {"r²SCAN+rVV10": 2.0, "r²SCAN": 1.9, "PBEsol": 1.0, "LDA": 1.6, "HSE06": 1.1, "methods_agree_on_the_sign": "too close to tell"}, "the barrier on the lowest free path found, in meV per formula unit": {"r²SCAN+rVV10": 0.8, "r²SCAN": 0.5, "PBEsol": -0.5, "LDA": -0.3, "HSE06": 0.3, "methods_agree_on_the_sign": "too close to tell"}, "the polarisation that reverses by the layered hexagonal structure, in μC/cm²": {"r²SCAN+rVV10": 0.6, "r²SCAN": 0.6, "PBEsol": 0.5, "LDA": 0.5, "methods_agree_on_the_sign": "yes"}}, "r²SCAN+rVV10_structure_at_the_top_by_the_layered_hexagonal_structure": {"cell_A": [[10.166, 0.0, 0.0], [0.0, 11.738, 0.0], [0.0, 0.0, 8.989]], "fractional_positions": {"Zn": "0.0019 0.9996 0.9481; 0.1669 0.2521 0.9588; 0.9999 0.1671 0.2067; 0.9993 0.0003 0.4522; 0.1669 0.2463 0.4656; 0.0008 0.1489 0.7185; 0.1620 0.4144 0.7039; 0.0018 0.6675 0.2085; 0.1672 0.9166 0.2139; 0.9992 0.5022 0.4540; 0.9978 0.6657 0.7166; 0.1440 0.9281 0.7120; 0.3306 0.1648 0.2051; 0.4978 0.4217 0.2035; 0.4979 0.2518 0.4544; 0.3294 0.5001 0.9534; 0.5027 0.7484 0.9622; 0.4982 0.9154 0.2095; 0.4974 0.7516 0.4622; 0.5033 0.9162 0.7146; 0.8307 0.2507 0.9563; 0.6690 0.1668 0.2134; 0.6673 0.9980 0.4593; 0.8347 0.2461 0.4676; 0.6636 0.1657 0.7098; 0.8364 0.4154 0.7065; 0.6706 0.5028 0.9606; 0.8358 0.9173 0.2072; 0.6639 0.4976 0.4634; 0.8359 0.7521 0.4596; 0.6710 0.6695 0.7044; 0.8501 0.9254 0.7184", "Mg": "0.1702 0.4153 0.2212; 0.0003 0.4981 0.9713; 0.1634 0.7522 0.9572; 0.1645 0.7521 0.4683; 0.3313 0.9971 0.9545; 0.5017 0.2501 0.9689; 0.3330 0.0010 0.4708; 0.3346 0.1679 0.7183; 0.5028 0.4154 0.7206; 0.3331 0.6660 0.2109; 0.3359 0.5002 0.4710; 0.3323 0.6697 0.7137; 0.6685 0.0001 0.9645; 0.8306 0.4142 0.2183; 0.8336 0.7500 0.9649; 0.6653 0.6664 0.2202", "O": "0.0004 0.0011 0.2232; 0.1667 0.2471 0.2329; 0.0010 0.1625 0.4880; 0.1646 0.4164 0.4693; 0.1628 0.2487 0.7279; 0.9993 0.1669 0.9739; 0.1693 0.4160 0.9928; 0.9997 0.4998 0.2207; 0.1675 0.7498 0.2352; 0.9988 0.6660 0.4844; 0.1636 0.9191 0.4797; 0.0002 0.4983 0.7416; 0.1643 0.7563 0.7274; 0.0007 0.6665 0.9776; 0.1661 0.9169 0.9830; 0.3340 0.0006 0.2369; 0.4973 0.2523 0.2171; 0.3359 0.1679 0.4904; 0.5008 0.4142 0.4936; 0.3278 0.9976 0.7254; 0.5018 0.2491 0.7431; 0.3325 0.1641 0.9703; 0.4992 0.4203 0.9674; 0.3353 0.5015 0.2425; 0.4976 0.7502 0.2303; 0.3314 0.6685 0.4850; 0.5011 0.9177 0.4840; 0.3298 0.5000 0.7190; 0.5028 0.7478 0.7307; 0.3302 0.6671 0.9769; 0.4990 0.9169 0.9767; 0.6669 0.9978 0.2235; 0.8356 0.2477 0.2370; 0.6631 0.1653 0.4756; 0.8349 0.4163 0.4718; 0.6726 0.9994 0.7371; 0.8355 0.2471 0.7235; 0.6683 0.1663 0.9844; 0.8320 0.4147 0.9900; 0.6643 0.4986 0.2331; 0.8347 0.7510 0.2249; 0.6679 0.6679 0.4693; 0.8352 0.9179 0.4847; 0.6718 0.5025 0.7276; 0.8338 0.7548 0.7367; 0.6679 0.6670 0.9923; 0.8364 0.9175 0.9775"}}, "run_times": ["one route's r²SCAN+rVV10 relaxations and elastic bands in our DFT code, with starts and steps from PET-MAD (95 atoms): 509 s on 8 vCPUs (Intel Xeon).", "a search for paths with PET-MAD, and its r²SCAN+rVV10 saddles in our DFT code, 2 runs (95 atoms): 2,628 to 6,418 s each on 16 vCPUs (Intel Xeon).", "r²SCAN+rVV10 single points in our DFT code, with a search for lower electronic states and Bader charges (95 atoms): 683 s on 8 vCPUs (Intel Xeon).", "the phases, bands and saddle relaxed again in r²SCAN, in our DFT code, with steps from PET-MAD (95 atoms): 739 s on 8 vCPUs (Intel Xeon).", "r²SCAN single points in our DFT code, with a search for lower electronic states (95 atoms): 97 s on 8 vCPUs (AMD EPYC).", "the phases, bands and saddle relaxed again in PBEsol, in our DFT code, with steps from PET-MAD (95 atoms): 464 s on 8 vCPUs (AMD EPYC).", "PBEsol single points in our DFT code, with a search for lower electronic states (95 atoms): 212 s on 8 vCPUs (Intel Xeon).", "the phases, bands and saddle relaxed again in LDA, in our DFT code, with steps from PET-MAD (95 atoms): 647 s on 8 vCPUs (AMD EPYC).", "LDA single points in our DFT code, with a search for lower electronic states (95 atoms): 193 s on 8 vCPUs (Intel Xeon).", "HSE06 single points in our DFT code, with a search for lower electronic states (95 atoms): 39 s on one H100.", "r²SCAN+rVV10 single points in our DFT code, with a search for lower electronic states and Berry phases (95 atoms): 315 s on 8 vCPUs (Intel Xeon).", "r²SCAN single points in our DFT code, with a search for lower electronic states and Berry phases (95 atoms): 202 s on 8 vCPUs (AMD EPYC).", "PBEsol single points in our DFT code, with a search for lower electronic states and Berry phases (95 atoms): 135 s on 8 vCPUs (Intel Xeon).", "LDA single points in our DFT code, with a search for lower electronic states and Berry phases (95 atoms): 110 s on 8 vCPUs (AMD EPYC)."]}